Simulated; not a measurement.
{"formula": "Ac4TiO4Se4", "space_group": "C2/m", "property": "electric field gradients and quadrupole couplings", "method": {"name": "r²SCAN", "program": "dft", "known_error": "In our tests on 74 crystals, 83 quadrupole couplings of various elements lay typically 10% from the measured ones, and within 25% four times in five, though small ones can be far off."}, "notes": ["The gradients are for atoms at rest. Vzz is the tensor's principal value of largest size. A coupling is the size of eQVzz/h, for the isotope's tabulated quadrupole moment Q (Stone, IAEA, INDC(NDS)-0833, 2021). A site's number counts its element's sites in the structure's order.", "We haven't compared a gradient at Ac1 and Ac2 with measurement, so the known error doesn't cover it.", "The values leave out spin–orbit coupling."], "structure": {"cell": {"a": 17.13, "b": 4.043, "c": 10.285, "beta": 118.02}, "sites": [["Ac", "4i", 0.2251, 0, 0.3195], ["Ac", "4i", 0.4771, 0, 0.6744], ["Ti", "2a", 0, 0, 0], ["O", "4i", 0.0483, 0, 0.2067], ["O", "4i", 0.3179, 0, 0.5916], ["Se", "4i", 0.1147, 0, 0.6269], ["Se", "4i", 0.3898, 0, 0.9807]], "relaxed_in": "r²SCAN", "starting_structure": "a guess, made by putting other elements into another crystal's structure, and relaxing or resizing it with learned potentials"}, "values": {"sites": {"Ac1": {"Vzz_1e21_V_per_m2": 19.4, "asymmetry": 0.61}, "Ac2": {"Vzz_1e21_V_per_m2": 21.4, "asymmetry": 0.32}, "Ti": {"Vzz_1e21_V_per_m2": -15.9, "asymmetry": 0.04, "Vzz_axis": "towards a neighbouring O", "isotope": "49Ti", "quadrupole_coupling_size_MHz": 94.7, "highest_NQR_line_MHz": 20.3}, "O1": {"Vzz_1e21_V_per_m2": 0.88, "asymmetry": 0.65, "isotope": "17O", "quadrupole_coupling_size_MHz": 0.545, "highest_NQR_line_MHz": 0.153}, "O2": {"Vzz_1e21_V_per_m2": 0.44, "asymmetry": 0.36, "isotope": "17O", "quadrupole_coupling_size_MHz": 0.27, "highest_NQR_line_MHz": 0.079}, "Se1": {"Vzz_1e21_V_per_m2": -2.92, "asymmetry": 0.29}, "Se2": {"Vzz_1e21_V_per_m2": -13.6, "asymmetry": 0.47}}}, "ground_state": {"method": "r²SCAN", "program": "dft", "energy_above_hull_meV_per_atom": 41, "magnetic_order": "none"}, "notes_on_the_results": {"notes": ["The remaining notes are on the crystal's structure and ground state.", "At its size, the gap in r²SCAN is typically 20 to 40% too narrow, by our tests, and can be under half the real one."]}, "run_times": {"this_property": ["r²SCAN single point with electric field gradients (13 atoms, 120 k-points): 55 s on 4 vCPUs (Intel Xeon)."]}}